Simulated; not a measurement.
{"formula": "Zn2OS", "space_group": "I-42d", "property": "point defect", "of": {"defect": "Al on Zn's site"}, "method": {"name": "r²SCAN supercell at one k-point, searched from several starting structures in PBEsol, corrected for its size, and set against HSE06's band edges", "program": "VASP 6.6.1, with our DFT code for the band edges and the permittivity, and pydefect 0.10.1 for the correction"}, "notes": ["Charges from +1 to −1 were calculated, in a supercell of 64 atoms whose images lie 9.9 Å apart. There, at one mean-value k-point, away from Γ, VASP relaxed eleven defect structures with PBEsol, and then, with r²SCAN, the best at each charge that the defect held. A relaxation stops, often at its first step in the second functional, once it is predicted to gain under 4 meV more in the first or 8 meV in the second, and that gain is counted. One that runs out of steps may have up to 50 meV left. The size correction (after Kumagai and Oba) uses a static permittivity of 9.4 to 9.7 by axis.", "The remaining notes are on the crystal's structure and ground state.", "The gap of an oxide of Zn, Cd, In or tetravalent Sn in r²SCAN is often half the real one."], "caution": "Some of these results are doubtful; see the notes after them.", "structure": {"cell": {"a": 4.958, "c": 9.901}, "sites": [["Zn", "8d", 0.1943, 0.25, 0.125], ["O", "4a", 0, 0, 0], ["S", "4b", 0, 0, 0.5]], "relaxed_in": "r²SCAN", "starting_structure": "a calculated one from the Open Quantum Materials Database"}, "values": {"host_band_gap_eV": 2.56, "stable_charges": [1, 0], "transition_levels": [{"charges": "+1/0", "above_valence_band_eV": 2.53, "below_conduction_band_eV": 0.03, "kind": "shallow donor"}], "formation_energy_with_fermi_level_at_valence_band_top_eV": {"+1": -0.22, "0": 2.31}, "formation_energy_with_fermi_level_in_mid_gap_eV": 1.06, "growth_for_these_energies": {"favours_the_defect": "most", "chemical_potentials_from_elements_at_0_K_eV": {"Al": -3.59, "Zn": 0.0}, "in_equilibrium_with": ["the phases into which the crystal would decompose, in its place", "elemental Zn", "solid ZnO from the Materials Project", "solid ZnAl₂O₄ from the Materials Project"]}}, "ground_state": {"method": "r²SCAN", "program": "our DFT code", "energy_above_hull_meV_per_atom": 65, "magnetic_order": "none"}, "notes_on_the_results": {"notes": ["Aligned by the mean electrostatic potential, HSE06's valence-band top lies 0.57 eV below r²SCAN's, and its conduction-band bottom 0.26 eV above r²SCAN's, whose gap is 1.73 eV with the supercell's settings. Unless it is said below, a deep level stays put while those edges move, so its depth changes by that edge's shift.", "The level (+1/0) is shallow: no deeper state of its electron was found by a search that began in PBEsol, and a hydrogen-like model with a calculated band mass of 0.19 free-electron masses binds it by roughly 0.029 eV.", "At a charge of +1, it has 2 O at 1.80 Å and 2 S at 2.25 Å, where Zn had 2 O at 2.00 Å and 2 S at 2.32 Å.", "These energies put the crystal 65 meV per atom above its competing phases of other formulas, so it is taken as level with them, which narrows the chemical potentials' range or fixes them.", "At a charge of −1 the extra electrons spread widely from each of the search's usual starting structures that settled in PBEsol, whose conduction band lies too low. So four distorted starting structures were relaxed again at a k-point where that band lies 0.97 eV higher. The lowest structure that kept those electrons localised was relaxed in r²SCAN at the usual k-point, and kept them there too.", "With the Fermi level at the valence-band top, the formation energy is 6.76 eV at a charge of −1. By these runs that charge is never stable, and in a larger cell the defect may not keep it.", "O₂ is taken as no richer than at 1000 K and 1 bar, and all else is at 0 K. With the Fermi level less than 0.22 eV above the valence-band top its energy is below zero, so it would form until it had pushed the Fermi level back. No growth is in equilibrium with so unstable a crystal. Its own atoms' chemical potentials are on average 0.07 eV higher than those that are used, and one element's may be many times that, which would shift the formation energies, but not the levels.", "Only the nearest neighbours are listed, so longer bonds may be left out. HSE06 often makes so wide a gap too narrow, by a few tenths of an eV or, in the widest, by over 2 eV, so levels may lie further from one edge or both than is given, and one just inside the true gap may be missed. The edges' error also passes into the formation energies of charged states, and of those with a shallow or localised carrier."], "on_the_method": {"known_error": "Twenty donors' levels were 0.15 eV from measured ones on average, but the seven deeper than 0.1 eV were 0.4 off and the worst 1.4; formation energies were 0.5 eV off for Schottky and Frenkel pairs, nearly all in halides, and a like calculation of neutral oxygen vacancies was 0.8 eV off."}}, "run_times": {"this_property": ["Our DFT code, r²SCAN single point (8 atoms, 75 k-points): 6 s on 4 vCPUs (Intel Xeon).", "Our DFT code, HSE06 single point with band energies (8 atoms, 75 k-points, bands at 1 k-point): 17 s on 16 vCPUs (AMD EPYC).", "Our DFT code, r²SCAN single point with band energies (8 atoms, 147 k-points, bands at 4 k-points): 8 s on 4 vCPUs (AMD EPYC).", "Our DFT code, r²SCAN DFPT Γ-point phonons, permittivity and Born charges with their ground state (8 atoms, 128 k-points, 432-point k-mesh for the density and further k-points of its own for the field's response): 28 s on 16 vCPUs (AMD EPYC).", "pydefect, finite-size charge corrections, 11 runs: 2 to 3 s each on 4 vCPUs, summing to 23 s.", "Its runs, timed or not, include those on the perfect crystal, and any on an element, but not those behind its hull of competing phases."]}}